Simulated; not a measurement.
{"formula": "LiCa7Ge3H3", "space_group": "Pnma", "property": "point defect", "of": {"defect": "interstitial Ge"}, "method": {"name": "HSE06 supercell at one k-point, with the atoms held where r²SCAN left them after a search in PBEsol, and corrected for its size", "program": "VASP 6.6.1, with our DFT code for the band gap and the permittivities, and pydefect 0.10.1 for the correction"}, "notes": ["Charges from +4 to −2 were calculated, in a supercell of 112 atoms whose images lie 13.1 Å apart. There, at one mean-value k-point, away from Γ, VASP relaxed 38 defect structures with PBEsol, and then, with r²SCAN, the best at each charge that the defect held. A relaxation stops, often at its first step in the second functional, once it is predicted to gain under 4 meV more in the first or 8 meV in the second, and that gain is counted. One that runs out of steps may have up to 50 meV left. The size correction (after Kumagai and Oba) uses a static permittivity of 21 to 31 by axis.", "Each charge's spin was chosen at a k-point that splits degenerate levels, and in PBEsol unless another came close there, so a higher one may be the true one. Only its likeliest places were calculated, so a lower one may have been missed. Only the nearest neighbours are listed, so longer bonds may be left out."], "caution": "Some of these results are doubtful; see the notes after them.", "values": {"host_band_gap_eV": 1.24, "stable_charges": null, "transition_levels": [{"charges": "+2/+1", "above_valence_band_eV": 0.09, "below_conduction_band_eV": 1.15}, {"charges": "+1/0", "above_valence_band_eV": null, "below_conduction_band_eV": null}, {"charges": "0/-2", "above_valence_band_eV": null, "below_conduction_band_eV": null}]}, "structure": {"cell": {"a": 9.822, "b": 13.714, "c": 8.727}, "sites": [["Li", "4c", 0.135, 0.25, 0.2443], ["Ca", "4c", 0.3838, 0.25, 0.8047], ["Ca", "8d", 0.0892, 0.1101, 0.945], ["Ca", "8d", 0.1135, 0.6105, 0.6698], ["Ca", "8d", 0.1847, 0.119, 0.5457], ["Ge", "4c", 0.3929, 0.25, 0.4235], ["Ge", "8d", 0.1317, 0.5251, 0.2875], ["H", "4c", 0.0234, 0.25, 0.4597], ["H", "4c", 0.1334, 0.25, 0.748], ["H", "4c", 0.2479, 0.25, 0.0408]], "relaxed_in": "r²SCAN", "starting_structure": "a calculated one from the Materials Project"}, "ground_state": {"method": "r²SCAN", "program": "our DFT code", "energy_above_hull_meV_per_atom": 0, "magnetic_order": "none"}, "notes_on_the_results": {"notes": ["VASP then ran HSE06 on four of the defect's structures and on the perfect cell, with the atoms held. Those are the states that were stable in r²SCAN or might become so, and the hybrid hasn't tested any other charge. The valence-band top is the perfect cell's highest level, moved by r²SCAN's step from its k-point to the true top, and the gap of 1.2 eV is HSE06's by our DFT code.", "The study in r²SCAN has these doubts. There is only a bound on the energy at a charge of −1, so the levels on either side aren't settled, and nor is the energy in mid-gap. A separate search, for the crystal's doping limits, found this defect lower, with a formation energy at the valence-band top of 2.16 eV at a charge of −1. So which charges are stable isn't settled, nor is any level or energy that this undercuts. The hybrid ran only on its structures, so a level beside a charge of 0, −1 and −2 isn't settled here either.", "As the Fermi level rises through the gap, the defect's charge seems to go from +2 to +1, then 0, then −2. (+2/+1) lies 0.09 eV above the valence-band top and 1.15 eV below the conduction-band bottom. (+1/0) isn't settled, and came out 0.30 eV above the valence-band top and 0.94 eV below the conduction-band bottom. (0/−2) isn't settled: at a charge of −1, not every starting structure settled in the search for a distortion that traps its hole. Whatever that state's energy, the charges 0 and −2 cross 0.74 eV above the valence-band top and 0.50 eV below the conduction-band bottom. The charge of 0 may not be stable at all, since the state at a charge of −1 may lie lower.", "Counting from the valence-band top, the study from r²SCAN's energies, in the same gap, has (+2/+1) at 0.10 eV; (+1/0) at 0.32 eV; (0/−2) unsettled at 0.72 eV. Not all of that study's levels are settled.", "At a charge of +2, it has 1 Ge at 2.27 Å and 1 Li at 2.63 Å, and one Ge atom has moved 1.0 Å away from it. At a charge of +1, with one unpaired electron and 46% of the atoms' spin on two Ge, it has 1 Ge at 2.29 Å, 1 Li at 2.69 Å and 1 Ca at 2.78 Å, and one Ge atom has moved 1.0 Å away from it. At a charge of 0, it has 1 Ge at 2.33 Å, 1 Li at 2.68 Å and 1 Ca at 2.70 Å, and one Ge atom has moved 1.0 Å away from it. At a charge of −2, it has 1 Ge at 2.38 Å, 1 Li at 2.65 Å and 3 Ca at 2.70 to 2.84 Å, and one Ge atom has moved 1.1 Å away from it.", "That near the valence-band top, and at so high a charge, (+2/+1) may not lie in the gap at all, given the error of the correction for the cell's size. Not every starting structure settled in the search for a distortion that traps a hole at a charge of −2, so a lower state at a charge of −1 may have been missed.", "In r²SCAN another spin lay about as low at a charge of 0. The hybrid wasn't run with that spin, so such a charge may be more stable than it seems here.", "The remaining notes are on the crystal's structure and ground state.", "At its size, the gap in r²SCAN is typically 20 to 40% too narrow, by our tests, and can be under half the real one."], "on_the_method": {"known_error": "This sort of defect wasn't checked systematically, but donors' levels deeper than 0.1 eV were 0.3 eV from measured ones on average, and anion vacancies' 0.5 eV."}}, "run_times": {"this_property": ["Our DFT code, r²SCAN single point (56 atoms, 8 k-points): 48 s on 4 vCPUs (Intel Xeon).", "Our DFT code, HSE06 single point with band energies (56 atoms, 4 k-points, bands at 1 k-point): 3.8 min on 32 vCPUs (Intel Xeon).", "Our DFT code, r²SCAN single point with band energies (56 atoms, 24 k-points, bands at 4 k-points): 18 s on 16 vCPUs (AMD EPYC).", "Our DFT code, r²SCAN DFPT Γ-point phonons, permittivity and Born charges with their ground state (56 atoms, 24 k-points, further k-points of its own for the field's response): 9.5 min on 16 vCPUs (AMD EPYC).", "pydefect, finite-size charge corrections, 41 runs: 2 to 4 s each on 4 vCPUs, summing to 96 s.", "Its runs, timed or not, include those on the perfect crystal, and the semilocal search for the defect's structures."]}}